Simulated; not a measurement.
{"film": "amorphous InGaZnO₄", "defect": "an oxygen vacancy", "method": "Plane-wave PAW DFT in VASP 6.6.1, with the potentials In_d, Ga_d_GW, Zn, O and H, at 450 eV, in a periodic amorphous cell of about 72 metal atoms, made self-consistent at the one k-point (¼, ¼, ¼). Each run begins with a rough one in PBEsol, which in a charged cell gives a BRMIX warning, as it starts from neutral atoms. Every run is a single point at a structure that r²SCAN relaxed in our DFT code, in a cell that a learned potential had quenched. A defect's structure is a minimum from a search about one site. It needn't be the lowest there, nor its charge the stable one. The cell has one defect for about 100 O, and a uniform background cancels any charge. Its O are matched to the perfect film's by the least movement, which also names any vacant site, and a distance from the defect is from the nearest of that site and its H. The O K edge is the absorption of X-rays by one O's 1s electron, in the dipole approximation, as the mean of three polarisations. The cell is made self-consistent, without spin, with a whole 1s electron or half of one taken from that O and from the cell, in the meta-GGA r²SCAN or LAK. With that density held, the empty levels are found at four special k-points. A line's energy is its level, plus the cost in total energy of the whole hole in the same functional, plus one constant for each method, which puts crystalline ZnO's highest peak at 537.6 eV, the median of seven published spectra, which span 1.1 eV. Lines are Gaussians, 1 eV wide at half height, and there are no vibrations or excitations of a second electron. Everything is for 528 to 548 eV. The edge is where the cross-section first reaches 0.25 Mb, the mean energy is weighted by it, and a peak is a maximum that stands out by 3% of the highest. An initial-state shift is the depth of r²SCAN's 1s level with no hole, less the mean in the perfect cell. For that, the levels of the half of the atoms that lie furthest from the defect are aligned with the perfect cell's. The O is the hydroxyl's, or at a vacancy the one within 4 Å whose level the vacancy changes most, up or down. It's compared with the O at the same site of the perfect film. A film's spectrum would be the mean over all its O. In, Ga and Zn count as bonded to O within 2.65, 2.35 and 2.5 Å, and to H within 2.45, 2.2 and 2.25, and H to O within 1.3.", "film's_making": "The film is modelled by 8 cubic, periodic and stoichiometric cells of 168 atoms, with no surface and no hydrogen of their own. A learned potential cooled each from a melt, at 10 K/ps from 1,900 to 700 K, at no pressure. r²SCAN relaxed the cells to zero pressure, though a cube keeps a shear stress of about 1 GPa, and aged them: it put a vacancy (neutral, and +2) or a proton at each O, or a hydride beside each metal atom, relaxed, undid that and relaxed again, and kept any form that was over 0.04 eV lower with no O–O or metal–metal bond. A wider search can still find lower ones. A sputtered or ALD film isn't made so, and its structure may differ.", "known_errors": "At three sites in r²SCAN with a whole hole, a 3×3×3 mesh in place of the four k-points changed the cross-section by 1% on average, and moved the edge and peaks by at most 0.1 eV, though a faint peak can come or go. No larger cell was tried, and no second code has repeated a spectrum.", "lab_check": "Six measured peaks of crystalline β-Ga₂O₃, In₂O₃ and Mg(OH)₂ were compared with our nearest ones. On the scale that we had fixed beforehand, from the highest peaks of ZnO and MgO, r²SCAN's with a whole hole were 1.0 eV off on average, or 30% of the peaks' spacing, which misses our bar of 15%. That matched different peaks of MgO, so after seeing the spectra we set the scale here on ZnO alone. On it the miss is 0.5 eV (15%) with a whole hole in either functional, which is no fresh test. Half a hole does as well on the oxides, but gives no separate first peak in the hydroxide. The heights weren't checked, and we found no measured spectrum of a film like these or of a defect.", "series": "O K edges: oxygen vacancies in amorphous InGaZnO₄", "cell": {"name": "cell 6, site 161", "atoms_with_no_defect": "In24 Ga24 Zn24 O96", "side_Å": 12.75, "film's_density_g/cm³": 5.84}, "charge": "0", "metals_about_the_vacant_site_in_the_perfect_film": "InGa3", "atoms_within_4_Å_of_the_defect_or_described_below,_by_their_numbers_in_this_cell,_xyz_in_Å": "the vacant site: 0.00 0.00 0.00; Ga 42: -1.40 1.07 -0.06; Ga 35: -0.11 -1.78 1.44; Ga 28: 0.63 -1.36 -1.76; In 22: 2.11 1.04 0.28; O 95: 2.15 -0.79 -0.76; O 140: 0.00 -2.42 -0.30; O 103: -2.76 -0.33 -0.35; O 142: -1.76 1.60 1.71; O 147: -0.32 -0.50 2.88; O 104: -1.16 -1.14 -2.68; O 125: 1.10 2.25 1.98; O 150: 1.64 2.68 -0.97; O 97: 1.22 0.02 -3.16; O 128: -1.82 -2.44 1.68; O 101: -2.35 2.42 -1.05; O 135: 2.79 -0.02 2.17; Ga 31: -2.86 -0.77 -2.11; O 96: 1.33 -2.58 2.28; In 13: -0.51 1.65 3.45; Zn 58: -1.56 -3.59 -0.10", "about_this_form": ["In r²SCAN this form's highest filled level lies over the conduction edge or within 0.3 eV of it, so in a larger cell the band may take its electrons."], "O": "atom 95", "is": "the most changed O within 4 Å", "neighbours_(and_how_many_O_each_metal_has)": "Ga at 1.91 Å (5 O), In at 2.11 Å (5 O), In at 2.15 Å (6 O)", "from_the_defect_Å": 2.41, "in_the_perfect_film": "Ga at 1.92 Å (6 O), In at 2.10 Å (6 O), In at 2.12 Å (6 O)", "moved_from_there_Å": 0.21, "initial-state_shift_in_r²SCAN_eV": -0.24, "of_which_the_change_from_the_perfect_film_eV": 0.38, "absorption_in_the_perfect_film": {"cross-section_in_Mb_at_every_0.5_eV_from_528_eV": {"r²SCAN, whole hole": "0.00 0.00 0.00 0.00 0.01 0.03 0.07 0.18 0.34 0.57 0.81 0.90 0.85 0.71 0.62 0.66 0.64 0.63 0.70 0.76 0.83 0.89 0.84 0.76 0.71 0.63 0.50 0.38 0.36 0.35 0.30 0.28 0.29 0.31 0.32 0.32 0.32 0.31 0.33 0.32 0.34", "r²SCAN, half a hole": "0.00 0.00 0.00 0.01 0.03 0.06 0.12 0.21 0.35 0.55 0.75 0.87 0.84 0.75 0.76 0.73 0.64 0.65 0.76 0.90 1.06 1.10 1.00 0.91 0.90 0.83 0.65 0.56 0.54 0.45 0.36 0.35 0.36 0.36 0.36 0.36 0.35 0.36 0.34 0.36 0.42", "LAK, whole hole": "0.00 0.00 0.00 0.00 0.01 0.03 0.08 0.18 0.34 0.55 0.77 0.89 0.87 0.71 0.61 0.64 0.61 0.61 0.68 0.73 0.80 0.86 0.80 0.72 0.67 0.60 0.49 0.38 0.36 0.35 0.31 0.28 0.29 0.31 0.31 0.31 0.31 0.31 0.32 0.31 0.34"}, "peaks_in_eV_(and_Mb)": {"r²SCAN, whole hole": "533.5 (0.90), 535.6 (0.66), 538.5 (0.89)", "r²SCAN, half a hole": "533.6 (0.87), 538.3 (1.11)", "LAK, whole hole": "533.6 (0.90), 538.5 (0.86)"}, "edge_eV": {"r²SCAN, whole hole": 531.74, "r²SCAN, half a hole": 531.66, "LAK, whole hole": 531.73}, "mean_energy_eV": {"r²SCAN, whole hole": 538.43, "r²SCAN, half a hole": 538.66, "LAK, whole hole": 538.42}}, "absorption_with_the_defect": {"cross-section_in_Mb_at_every_0.5_eV_from_528_eV": {"r²SCAN, whole hole": "0.00 0.00 0.00 0.00 0.01 0.04 0.11 0.26 0.47 0.72 0.94 0.91 0.71 0.60 0.61 0.75 0.80 0.70 0.60 0.60 0.67 0.74 0.66 0.53 0.52 0.57 0.57 0.51 0.43 0.37 0.32 0.30 0.32 0.35 0.36 0.36 0.36 0.36 0.35 0.34 0.34", "r²SCAN, half a hole": "0.00 0.00 0.00 0.01 0.05 0.10 0.20 0.34 0.53 0.71 0.86 0.90 0.80 0.67 0.75 0.86 0.85 0.78 0.74 0.78 0.89 0.91 0.76 0.66 0.66 0.69 0.70 0.65 0.55 0.45 0.37 0.36 0.39 0.42 0.42 0.41 0.40 0.40 0.37 0.37 0.43", "LAK, whole hole": "0.00 0.00 0.00 0.00 0.01 0.05 0.12 0.27 0.46 0.70 0.92 0.90 0.70 0.59 0.60 0.73 0.77 0.67 0.59 0.59 0.66 0.73 0.62 0.50 0.49 0.53 0.55 0.50 0.43 0.36 0.32 0.30 0.31 0.35 0.36 0.35 0.36 0.36 0.35 0.33 0.34"}, "peaks_in_eV_(and_Mb)": {"r²SCAN, whole hole": "533.2 (0.96), 535.9 (0.81), 538.5 (0.74), 540.8 (0.58), 544.9 (0.36)", "r²SCAN, half a hole": "533.4 (0.91), 535.7 (0.87), 538.3 (0.93), 540.9 (0.70), 544.6 (0.42)", "LAK, whole hole": "533.2 (0.95), 535.8 (0.78), 538.5 (0.73), 540.8 (0.55), 544.9 (0.36)"}, "edge_eV": {"r²SCAN, whole hole": 531.47, "r²SCAN, half a hole": 531.2, "LAK, whole hole": 531.45}, "mean_energy_eV": {"r²SCAN, whole hole": 538.41, "r²SCAN, half a hole": 538.48, "LAK, whole hole": 538.4}}, "change_from_the_perfect_film_eV": {"edge": {"r²SCAN, whole hole": -0.27, "r²SCAN, half a hole": -0.46, "LAK, whole hole": -0.28}, "mean energy": {"r²SCAN, whole hole": -0.03, "r²SCAN, half a hole": -0.17, "LAK, whole hole": -0.02}}, "run_times": ["r²SCAN ground state, with core levels and field gradients, in VASP, 2 runs (167 to 168 atoms): 497 to 668 s each on 16 vCPUs (AMD EPYC, Intel Xeon).", "r²SCAN single point with a core hole, and its absorption at that density, in VASP, 2 runs (167 to 168 atoms): 1,780 to 2,584 s each on 16 vCPUs (Intel Xeon).", "r²SCAN single point with half a core hole, and its absorption at that density, in VASP, 2 runs (167 to 168 atoms): 3,048 to 3,556 s each on 16 vCPUs (Intel Xeon).", "LAK single point with a core hole, and its absorption at that density, in VASP, 2 runs (167 to 168 atoms): 1,989 to 2,151 s each on 16 vCPUs (AMD EPYC, Intel Xeon).", "LAK ground state, with core levels and field gradients, in VASP, 2 runs (167 to 168 atoms): 847 s each on 16 vCPUs (AMD EPYC, Intel Xeon)."]}